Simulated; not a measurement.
{"material": "amorphous SiO₂/largely crystalline HfO₂ with an oxide layer of Ho, at 3.6×10¹⁴ cations/cm²", "family": "thinner and thicker dipole layers between amorphous silica and largely crystalline hafnia", "design": {"dopant": "Ho", "codopant": null, "share": 50, "cations": 4}, "added_cations_1e14_per_cm2": {"Ho": 3.63}, "method": "Learned potentials made this structure. NEP89 quenched the two films, and PET-MAD relaxed them, and then, with every mass set to 25 u, melted the middle of the stack at 5000 K, held it at 3200 K for 4.5 ps, cooled it to 1400 K in 9 ps and then to 100 K, and relaxed it. r²SCAN in our DFT code at 500 eV (PAW, Γ point, dipole correction) then relaxed it for up to 12 steps, towards 0.12 eV/Å. Atoms tagged 0 stayed where the potentials put them, and those tagged 2 moved as one body. The undoped stacks' and crystalline oxides' values were calculated beforehand in our DFT code, with the same PAW files. A threshold shift is the vacuum step of a blank, which is the same stack with a layer of HfO₂, less this stack's. The learned potential is poor for open 4f shells, so it melted Y in place of Ho, and only the DFT relaxation tells the two apart. There Ho is trivalent, with its 4f electrons held in the core, so their levels are left out of the gap. The blank's layer has as many cations as this one. What HSE06 adds to the blank is taken from a blank with eight. No cell was tested for whether bonds still join the silica to the hafnia.", "check_against_measurements": "At this dose the method failed its check. With La, Al and Y, mean shifts from the blank were 0.165 V off, where predicting no shift gives 0.166, though the three came out in the measured order. From the stack with no layer, which wasn't the check's zero, they were 0.05 V off. The measured values were interpolated or scaled from other doses, and the other elements and quantities are unchecked at this one. No measured shift was compared for Ho.", "limits": "There is no silicon channel, gate metal or fixed charge, and the layer was put at the interface by hand. The potentials have no explicit long-range electrostatics. PET-MAD's energies favour large dipoles more than r²SCAN's do, so it probably exaggerates differences between layers. The slab's free faces can set its gap. The melt's height is fixed by an assumed volume for each oxide, which the added thickness mostly repeats.", "note": "This is one small glass. Its step scatters from glass to glass by 0.6 to 1.2 V, depending on the layer, so only the mean of many is a prediction. A state's shares are as our DFT code divides it among the atoms, and another division would give other shares.", "caution": "Some of these results are doubtful; see the notes after them.", "zero_of_the_shifts": "The blank only adds HfO₂ to HfO₂, which should shift nothing, yet its vacuum step lies 0.21 ± 0.05 V from that of the stack with no layer, for an unknown cause. So the zero of these shifts is unsure by about that much, and those from the blank were mostly more negative than the measured ones. This layer's mean shift is negative from the blank and positive from the stack with no layer, so the calculation doesn't show which way it moves a threshold.", "threshold_shift_of_all_cells_V": {"mean": -0.063, "standard_error": 0.062, "cells": 128, "mean_from_the_stack_with_no_layer": 0.15}, "r2SCAN": {"vacuum_step_hafnia_less_silica_eV": -1.565, "slab_gap_eV": 3.805, "highest_filled_state_shares": {"Si": 0.0, "O": 0.94, "Hf": 0.02, "Ho": 0.04}, "lowest_empty_state_shares": {"Si": 0.0, "O": 0.4, "Hf": 0.6, "Ho": 0.0}, "threshold_shift_V": -0.259, "largest_force_left_eV_per_angstrom": 0.13, "dopants": {"Ho": {"effective_coordination_number": 4.77, "oxygen_bond_angstrom": 2.23, "share_of_its_oxygens_on_Si": 0.52, "share_of_its_oxygens_on_Hf": 0.76}}, "Si_O_Si_bridges": 42, "oxygens_on_one_Si": 12, "O_O_bonds": 0}, "structure_from_the_learned_potentials": {"cell_angstrom": [10.5, 10.5, 28.0], "elements": "Si O Si O O O O O O Si O O Si O O O Si O O O Si O O O Si O O O O O Si O Si Si Si Si Si Si O O O O O Si Si O O O Si O O Si O Si Si O O Si O Si O O O O Si O O O O O Si O O Hf O O O O O O O O Hf Hf O Hf O O Hf O O O O O O O O O Hf Hf Hf Hf Hf Hf Hf O Hf O O O O O Hf Hf Hf Hf O O O Hf O O O Hf O O O Hf O O O O O Hf Hf O O O O Hf O Hf O O O O Ho Ho Ho O O O Ho O", "tags": "0010100110000100011111110000010100001110001101101101011001100100011011102112212211121121212121122212121112211112112122112222112222121221121212211111111111", "positions_angstrom": [[4.132, 8.754, 5.986], [2.688, 8.373, 5.284], [10.449, 8.056, 13.852], [7.721, 10.191, 6.347], [10.413, 9.633, 14.148], [3.812, 10.216, 6.594], [1.936, 1.716, 6.104], [4.237, 2.696, 10.293], [8.181, 1.546, 12.414], [5.612, 3.394, 6.698], [0.353, 2.418, 8.194], [10.269, 0.332, 6.7], [8.254, 7.881, 8.521], [9.519, 2.684, 10.408], [8.756, 3.938, 7.956], [3.432, 5.638, 8.404], [9.342, 2.672, 8.787], [2.492, 0.81, 11.031], [2.492, 6.078, 12.62], [5.577, 7.82, 11.13], [4.345, 8.872, 10.7], [5.718, 5.232, 10.237], [8.637, 4.702, 13.909], [1.464, 6.453, 10.169], [0.407, 1.832, 6.656], [3.043, 1.366, 8.373], [9.001, 9.326, 8.504], [4.945, 4.82, 6.274], [0.233, 7.231, 5.605], [0.811, 8.034, 12.392], [9.237, 6.753, 6.044], [3.499, 8.0, 9.655], [8.638, 3.799, 6.329], [2.546, 6.866, 9.029], [3.883, 5.871, 6.849], [1.753, 7.31, 6.131], [1.193, 6.47, 11.787], [7.346, 3.882, 14.492], [6.742, 2.846, 10.688], [9.83, 2.774, 5.828], [2.514, 5.866, 5.954], [5.71, 3.415, 8.302], [10.408, 2.72, 12.981], [1.007, 2.591, 14.186], [7.04, 8.724, 6.128], [6.455, 4.858, 15.402], [0.706, 7.233, 15.042], [8.46, 1.379, 8.309], [5.551, 3.612, 9.881], [0.002, 0.444, 11.794], [4.424, 7.41, 6.874], [8.837, 5.92, 12.85], [5.634, 8.903, 5.324], [6.57, 6.546, 10.785], [9.723, 1.837, 11.787], [9.16, 6.843, 7.667], [8.917, 5.226, 5.616], [3.599, 1.178, 9.929], [7.77, 7.17, 9.869], [3.354, 1.25, 6.805], [6.888, 8.104, 7.649], [10.243, 5.701, 12.021], [7.098, 3.296, 6.032], [4.581, 2.198, 6.293], [8.854, 0.055, 7.459], [4.64, 10.345, 10.02], [6.366, 3.484, 13.201], [1.863, 7.658, 7.751], [7.422, 6.01, 12.054], [3.484, 9.061, 12.083], [6.676, 2.19, 12.171], [8.114, 7.74, 5.381], [9.11, 1.599, 22.662], [6.452, 1.595, 16.973], [8.17, 0.423, 16.863], [6.301, 1.597, 22.712], [9.111, 5.102, 22.66], [8.388, 8.654, 18.971], [1.371, 3.348, 20.9], [3.866, 8.598, 22.663], [7.73, 2.456, 15.153], [7.272, 3.412, 17.507], [1.76, 10.245, 12.623], [10.405, 10.346, 22.289], [7.874, 1.535, 19.126], [3.621, 3.335, 18.576], [3.861, 1.604, 22.658], [7.347, 9.526, 14.855], [7.738, 1.599, 21.189], [5.025, 1.822, 18.454], [3.902, 6.847, 20.703], [5.031, 1.973, 15.682], [9.117, 8.6, 22.662], [2.751, 10.404, 16.947], [2.246, 3.231, 17.126], [3.858, 5.102, 22.664], [6.3, 5.097, 22.713], [3.896, 3.355, 20.703], [6.609, 5.39, 17.308], [5.155, 6.848, 22.289], [6.527, 8.498, 16.259], [2.49, 5.099, 21.187], [9.233, 6.851, 18.434], [1.597, 8.636, 16.429], [3.796, 6.746, 18.481], [6.621, 3.349, 20.899], [10.408, 6.848, 22.284], [2.59, 5.135, 19.081], [0.448, 7.345, 17.666], [7.896, 5.248, 19.074], [0.262, 10.021, 17.308], [9.147, 3.347, 20.705], [1.331, 1.39, 17.225], [8.938, 3.365, 18.613], [7.738, 5.099, 21.188], [4.016, 10.44, 18.516], [9.15, 10.347, 20.705], [1.052, 5.099, 22.71], [7.956, 6.956, 16.86], [9.157, 0.003, 18.521], [1.051, 1.597, 22.716], [6.307, 8.6, 22.714], [6.624, 10.347, 20.897], [5.15, 3.349, 22.287], [9.019, 7.352, 13.593], [5.638, 10.032, 17.38], [6.626, 6.85, 20.902], [5.158, 10.347, 22.287], [1.374, 10.349, 20.9], [3.901, 10.345, 20.706], [3.061, 8.611, 18.976], [9.151, 6.85, 20.702], [10.321, 1.846, 18.446], [2.493, 8.6, 21.189], [2.487, 1.599, 21.19], [2.574, 1.474, 19.053], [10.028, 4.79, 17.697], [1.377, 6.85, 20.895], [2.175, 1.502, 13.672], [10.401, 3.347, 22.289], [2.402, 9.187, 14.52], [7.743, 8.599, 21.19], [1.058, 8.597, 22.712], [5.26, 7.651, 15.125], [2.837, 6.957, 16.682], [5.624, 7.176, 17.913], [8.778, 0.526, 14.706], [3.62, 7.595, 13.809], [1.253, 5.265, 16.449], [5.444, 1.267, 12.571], [4.801, 4.792, 17.92], [1.706, 3.959, 14.613], [4.235, 2.469, 13.891], [0.312, 1.813, 15.465]]}, "structure_after_r2SCAN": {"cell_angstrom": [10.5, 10.5, 28.0], "elements": "Si O Si O O O O O O Si O O Si O O O Si O O O Si O O O Si O O O O O Si O Si Si Si Si Si Si O O O O O Si Si O O O Si O O Si O Si Si O O Si O Si O O O O Si O O O O O Si O O Hf O O O O O O O O Hf Hf O Hf O O Hf O O O O O O O O O Hf Hf Hf Hf Hf Hf Hf O Hf O O O O O Hf Hf Hf Hf O O O Hf O O O Hf O O O Hf O O O O O Hf Hf O O O O Hf O Hf O O O O Ho Ho Ho O O O Ho O", "tags": "0010100110000100011111110000010100001110001101101101011001100100011011102112212211121121212121122212121112211112112122112222112222121221121212211111111111", "positions_angstrom": [[4.132, 8.754, 5.986], [2.688, 8.373, 5.284], [10.384, 8.166, 13.828], [7.721, 10.191, 6.347], [10.232, 9.543, 14.675], [3.812, 10.216, 6.594], [1.936, 1.716, 6.104], [4.232, 2.752, 10.284], [8.172, 1.754, 12.46], [5.612, 3.394, 6.698], [0.353, 2.418, 8.194], [10.269, 0.332, 6.7], [8.254, 7.881, 8.521], [9.514, 2.674, 10.385], [8.756, 3.938, 7.956], [3.432, 5.638, 8.404], [9.342, 2.672, 8.787], [2.432, 0.914, 10.92], [2.493, 6.36, 12.534], [5.601, 7.889, 11.069], [4.332, 8.896, 10.714], [5.71, 5.266, 10.238], [8.672, 4.83, 13.869], [1.402, 6.546, 10.134], [0.407, 1.832, 6.656], [3.043, 1.366, 8.373], [9.001, 9.326, 8.504], [4.945, 4.82, 6.274], [0.233, 7.231, 5.605], [0.703, 8.304, 12.347], [9.237, 6.753, 6.044], [3.488, 8.008, 9.671], [8.638, 3.799, 6.329], [2.546, 6.866, 9.029], [3.883, 5.871, 6.849], [1.753, 7.31, 6.131], [1.16, 6.705, 11.747], [7.281, 4.119, 14.356], [6.759, 2.866, 10.614], [9.83, 2.774, 5.828], [2.514, 5.866, 5.954], [5.71, 3.415, 8.302], [10.482, 3.082, 12.75], [1.034, 2.926, 13.99], [7.04, 8.724, 6.128], [6.354, 5.21, 15.072], [0.876, 7.29, 14.755], [8.46, 1.379, 8.309], [5.552, 3.657, 9.864], [-0.087, 0.58, 12.159], [4.424, 7.41, 6.874], [8.823, 6.062, 12.821], [5.634, 8.903, 5.324], [6.556, 6.598, 10.77], [9.716, 2.002, 11.833], [9.16, 6.843, 7.667], [8.917, 5.226, 5.616], [3.626, 1.225, 9.901], [7.785, 7.168, 9.862], [3.354, 1.25, 6.805], [6.888, 8.104, 7.649], [10.23, 5.922, 12.002], [7.098, 3.296, 6.032], [4.581, 2.198, 6.293], [8.854, 0.055, 7.459], [4.622, 10.383, 10.031], [6.365, 3.689, 13.04], [1.863, 7.658, 7.751], [7.41, 6.084, 12.04], [3.483, 9.138, 12.09], [6.649, 2.318, 12.135], [8.114, 7.74, 5.381], [8.89, 2.144, 22.367], [6.297, 2.032, 16.769], [7.885, 0.626, 16.624], [6.081, 2.141, 22.417], [8.891, 5.646, 22.364], [8.155, 9.147, 18.716], [1.151, 3.893, 20.605], [3.646, 9.142, 22.368], [7.621, 2.707, 15.087], [7.007, 3.955, 17.248], [1.853, 10.462, 12.561], [10.185, 10.891, 21.994], [7.615, 2.049, 18.798], [3.47, 3.862, 18.28], [3.641, 2.149, 22.363], [7.147, 9.888, 14.489], [7.518, 2.143, 20.894], [4.819, 2.322, 18.212], [3.682, 7.392, 20.408], [4.87, 2.474, 15.507], [8.897, 9.144, 22.368], [2.505, 10.904, 16.686], [2.029, 3.718, 16.932], [3.638, 5.646, 22.368], [6.08, 5.642, 22.418], [3.676, 3.9, 20.408], [6.361, 5.919, 16.93], [4.935, 7.393, 21.994], [6.406, 9.008, 16.034], [2.27, 5.644, 20.892], [9.004, 7.346, 18.151], [1.297, 9.163, 16.2], [3.634, 7.297, 18.206], [6.401, 3.893, 20.604], [10.188, 7.393, 21.989], [2.395, 5.676, 18.771], [0.23, 7.806, 17.349], [7.658, 5.791, 18.772], [0.082, 10.528, 17.238], [8.927, 3.892, 20.41], [1.12, 1.895, 17.041], [8.684, 3.92, 18.317], [7.518, 5.643, 20.894], [3.784, 10.951, 18.229], [8.93, 10.891, 20.41], [0.832, 5.644, 22.415], [7.781, 7.456, 16.565], [8.929, 0.496, 18.285], [0.831, 2.142, 22.421], [6.087, 9.144, 22.419], [6.404, 10.892, 20.602], [4.93, 3.893, 21.992], [8.95, 7.489, 13.584], [5.378, 10.519, 17.093], [6.406, 7.394, 20.607], [4.938, 10.891, 21.992], [1.154, 10.893, 20.606], [3.681, 10.89, 20.411], [2.827, 9.143, 18.712], [8.931, 7.394, 20.408], [10.032, 2.389, 18.136], [2.273, 9.144, 20.894], [2.267, 2.144, 20.894], [2.364, 2.002, 18.79], [9.825, 5.307, 17.436], [1.157, 7.395, 20.6], [2.2, 1.824, 13.49], [10.181, 3.892, 21.994], [2.305, 9.577, 14.371], [7.523, 9.143, 20.895], [0.838, 9.142, 22.417], [5.211, 7.861, 15.07], [2.71, 7.532, 16.417], [5.489, 7.686, 17.778], [8.694, 0.728, 14.564], [3.375, 7.76, 13.991], [1.163, 5.716, 16.326], [5.384, 1.466, 12.56], [4.52, 5.338, 17.456], [1.751, 4.273, 14.439], [4.164, 2.87, 13.676], [0.242, 2.129, 15.197]]}, "notes_on_the_results": {"known_limit": "Where our DFT code holds a lanthanide's 4f shell in the core, it uses pslibrary's PAW files with an added f projector. That projector was set by agreement with VASP, so a repeat in VASP isn't wholly independent. "}, "run_times": ["melt and quench of 2 cells with the learned potential PET-MAD, 64 runs (154 atoms): 1,901 to 5,498 s each on 4 vCPUs (AMD EPYC, Intel Xeon).", "r²SCAN relaxation in our DFT code, 128 runs (154 atoms): 103 to 530 s each on 16 vCPUs (AMD EPYC, Intel Xeon).", "HSE06 single point in our DFT code, 4 runs (154 atoms): 610 to 1,066 s each on 16 vCPUs (AMD EPYC, Intel Xeon)."]}